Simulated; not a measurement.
{"formula": "Y6AsTe3Se2", "space_group": "C2/m", "property": "plasma frequency and Fermi velocity", "method": {"name": "r²SCAN+rVV10", "program": "The DFT code and BoltzTraP2 26.3.1", "known_error": "In our tests on 28 metals, its plasma frequencies missed the measured ones by 13% in the median and were mostly too high, most of all in the magnets Fe and FeSn, at 1.7 and 2.6 times the measured."}, "notes": ["BoltzTraP2 interpolated the bands from 553 irreducible k-points. The sums over the Fermi surface are at 300 K, without spin–orbit coupling. The plasma frequency is Drude's, unscreened. All electrons are taken to have one mean free path λ, which isn't calculated. Correlations that make electrons heavier are left out."], "values": {"plasma_frequency_eV": 3.12, "rms_fermi_velocity_1e5_m_per_s": 5.19, "resistivity_times_mean_free_path_1e-16_ohm_m2": 28.1, "lowest_plasma_frequency_eV": 2.2, "highest_plasma_frequency_eV": 3.53, "resistivity_times_mean_free_path_along_best_axis_1e-16_ohm_m2": 22.5, "resistivity_times_mean_free_path_along_worst_axis_1e-16_ohm_m2": 49.7}, "structure": {"cell": {"a": 7.238, "b": 12.52, "c": 7.405, "beta": 109}, "sites": [["Y", "4i", 0.2551, 0, 0.7839], ["Y", "8j", 0.2355, 0.1638, 0.2151], ["As", "2a", 0, 0, 0], ["Te", "2d", 0, 0.5, 0.5], ["Te", "4h", 0, 0.1684, 0.5], ["Se", "4g", 0, 0.3337, 0]], "relaxed_in": "r²SCAN+rVV10", "starting_structure": "a calculated one from the Alexandria database"}, "ground_state": {"method": "r²SCAN+rVV10", "program": "dft", "energy_above_hull_meV_per_atom": 23, "magnetic_order": "none"}, "notes_on_the_results": {"notes": ["The plasma frequency is 3.53 eV along b, 3.43 at 7° from a and 2.20 at 7° from the normal to the ab plane, with a root mean square of 3.12. On their own k-mesh, these sums have 0.36 states per eV and atom at the Fermi level.", "The resistivity times λ is 22.5 × 10⁻¹⁶ Ω m² along b, 23.6 at 4° from a and 49.7 at 4° from the normal to the ab plane, with a harmonic mean of 28.1."]}, "run_times": {"this_property": ["r²SCAN+rVV10 single point with band energies, 5 runs (12 atoms, 160 k-points): from 15 s (bands at 77 k-points) to 34 s (bands at 553 k-points) on 16 vCPUs (AMD EPYC), summing to 2.0 min.", "BoltzTraP2, band interpolation and Boltzmann transport, 3 runs (12 atoms, 5 bands): from 4 s (77 irreducible k-points) to 5 s (553 irreducible k-points) on 4 vCPUs (AMD EPYC), summing to 13 s.", "Together these used 32 vCPU-minutes."]}}